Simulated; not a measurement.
{"formula": "CoIr2Al3", "space_group": "P4/mmm", "property": "altermagnetism and spin splitting", "method": {"name": "r²SCAN", "program": "dft", "known_error": "Its classing of a given order agreed with a second analysis for all 137 antiferromagnets in our tests, so it is as sure as the calculated order and structure."}, "notes": ["The values leave out spin–orbit coupling.", "The remaining notes are on the crystal's structure and ground state.", "r²SCAN puts the magnetic metals Cr, Fe and Co too low in energy beside many of their compounds, so one that has been made can seem unstable, most of all where that element is among its competing phases.", "r²SCAN can give a metal moments that are too large, or that the real one lacks, and can choose the wrong order."], "caution": "The crystal's structure or ground state is in some doubt; see the notes after the results.", "values": {"is_altermagnet": false, "largest_spin_moment_within_a_sphere_μB": 0.74}, "structure": {"cell": {"a": 2.954, "c": 8.781}, "sites": [["Co", "1a", 0, 0, 0], ["Ir", "2g", 0, 0, 0.3275], ["Al", "1d", 0.5, 0.5, 0.5], ["Al", "2h", 0.5, 0.5, 0.1529]], "relaxed_in": "r²SCAN", "starting_structure": "a calculated one from the Open Quantum Materials Database"}, "ground_state": {"method": "r²SCAN", "program": "dft", "energy_above_hull_meV_per_atom": 8, "magnetic_order": "antiferromagnetic", "kind_of_order_is_decided_in_this_method": false}, "notes_on_the_results": {"notes": ["In the calculated order, spins are parallel out to 8.35 Å, and opposed in half of the Co–Co pairs at 8.78 Å and in none at 8.86 Å. The real crystal's pattern can be another.", "It isn't an altermagnet, since a translation takes one spin's atoms to the other's, which makes the two spins' bands the same at every k-point. None of the orders that were searched is one.", "The remaining notes are on the crystal's structure and ground state.", "The magnetic order is undecided, since the lowest states are too close to rank with confidence."]}}